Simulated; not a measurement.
{"film": "amorphous In–Ga–Zn oxide (In:Ga:Zn = 4:2:3)", "defect": "an oxygen vacancy", "method": "Plane-wave PAW DFT in VASP 6.6.1, with the potentials In_d, Ga_d_GW, Zn, O and H, at 450 eV, in a periodic amorphous cell of about 72 metal atoms, made self-consistent at the one k-point (¼, ¼, ¼). Each run begins with a rough one in PBEsol, which in a charged cell gives a BRMIX warning, as it starts from neutral atoms. Every run is a single point at a structure that r²SCAN relaxed in our DFT code, in a cell that a learned potential had quenched. A defect's structure is a minimum from a search about one site. It needn't be the lowest there, nor its charge the stable one. The cell has one defect for about 100 O, and a uniform background cancels any charge. Its O are matched to the perfect film's by the least movement, which also names any vacant site, and a distance from the defect is from the nearest of that site and its H. The O K edge is the absorption of X-rays by one O's 1s electron, in the dipole approximation, as the mean of three polarisations. The cell is made self-consistent, without spin, with a whole 1s electron or half of one taken from that O and from the cell, in the meta-GGA r²SCAN or LAK. With that density held, the empty levels are found at four special k-points. A line's energy is its level, plus the cost in total energy of the whole hole in the same functional, plus one constant for each method, which puts crystalline ZnO's highest peak at 537.6 eV, the median of seven published spectra, which span 1.1 eV. Lines are Gaussians, 1 eV wide at half height, and there are no vibrations or excitations of a second electron. Everything is for 528 to 548 eV. The edge is where the cross-section first reaches 0.25 Mb, the mean energy is weighted by it, and a peak is a maximum that stands out by 3% of the highest. An initial-state shift is the depth of r²SCAN's 1s level with no hole, less the mean in the perfect cell. For that, the levels of the half of the atoms that lie furthest from the defect are aligned with the perfect cell's. The O is the hydroxyl's, or at a vacancy the one within 4 Å whose level the vacancy changes most, up or down. It's compared with the O at the same site of the perfect film. A film's spectrum would be the mean over all its O. The initial-state shifts aren't corrected for the charged defect's periodic images or background. In, Ga and Zn count as bonded to O within 2.65, 2.35 and 2.5 Å, and to H within 2.45, 2.2 and 2.25, and H to O within 1.3.", "film's_making": "The film is modelled by 6 cubic, periodic and stoichiometric cells of 168 atoms, with no surface and no hydrogen of their own. A learned potential cooled each from a melt, at 10 K/ps from 1,900 to 700 K, at no pressure. 2 more of this film's cells were dropped for beginning to crystallise. r²SCAN relaxed the cells to zero pressure, though a cube keeps a shear stress of about 1 GPa, and aged them: it put a vacancy (neutral, and +2) or a proton at each O, or a hydride beside each metal atom, relaxed, undid that and relaxed again, and kept any form that was over 0.04 eV lower with no O–O or metal–metal bond. A wider search can still find lower ones. A sputtered or ALD film isn't made so, and its structure may differ.", "known_errors": "At three sites in r²SCAN with a whole hole, a 3×3×3 mesh in place of the four k-points changed the cross-section by 1% on average, and moved the edge and peaks by at most 0.1 eV, though a faint peak can come or go. No larger cell was tried, and no second code has repeated a spectrum.", "lab_check": "Six measured peaks of crystalline β-Ga₂O₃, In₂O₃ and Mg(OH)₂ were compared with our nearest ones. On the scale that we had fixed beforehand, from the highest peaks of ZnO and MgO, r²SCAN's with a whole hole were 1.0 eV off on average, or 30% of the peaks' spacing, which misses our bar of 15%. That matched different peaks of MgO, so after seeing the spectra we set the scale here on ZnO alone. On it the miss is 0.5 eV (15%) with a whole hole in either functional, which is no fresh test. Half a hole does as well on the oxides, but gives no separate first peak in the hydroxide. The heights weren't checked, and we found no measured spectrum of a film like these or of a defect.", "series": "O K edges: oxygen vacancies in amorphous In–Ga–Zn oxide (In:Ga:Zn = 4:2:3)", "cell": {"name": "cell 6, site 136", "atoms_with_no_defect": "In32 Ga16 Zn24 O96", "side_Å": 13.03, "film's_density_g/cm³": 6.04}, "charge": "+2", "metals_about_the_vacant_site_in_the_perfect_film": "InGaZn", "atoms_within_4_Å_of_the_defect_or_described_below,_by_their_numbers_in_this_cell,_xyz_in_Å": "the vacant site: 0.00 0.00 0.00; O 109: 1.62 -1.37 0.55; Zn 71: 0.63 -1.45 -1.51; In 0: 1.56 0.41 1.53; Ga 44: -1.83 0.34 -1.35; O 142: -1.69 1.92 -0.47; O 94: -0.57 -0.32 -2.57; O 106: 1.32 1.77 -1.88; O 113: -0.38 -2.84 -0.70; O 115: -2.80 -0.97 -0.61; O 162: 0.28 1.43 2.82; O 91: -2.61 0.49 1.87; O 140: 2.76 1.70 0.55; Zn 60: 0.77 -3.04 1.09; In 31: -0.14 3.14 -1.16; O 79: 2.40 -1.58 -2.11; In 19: -2.31 -2.76 0.24; Zn 49: -2.94 2.22 1.06; In 28: 3.32 1.50 -1.51; In 13: 0.41 1.34 -3.74", "O": "atom 91", "is": "the most changed O within 4 Å", "neighbours_(and_how_many_O_each_metal_has)": "Zn at 1.91 Å (4 O), Zn at 1.94 Å (4 O), In at 2.01 Å (5 O)", "from_the_defect_Å": 3.25, "in_the_perfect_film": "Ga at 1.86 Å (4 O), Zn at 1.99 Å (4 O), In at 2.12 Å (6 O), Zn at 2.13 Å (4 O)", "moved_from_there_Å": 0.24, "initial-state_shift_in_r²SCAN_eV": -0.9, "of_which_the_change_from_the_perfect_film_eV": -1.37, "absorption_in_the_perfect_film": {"cross-section_in_Mb_at_every_0.5_eV_from_528_eV": {"r²SCAN, whole hole": "0.00 0.00 0.00 0.00 0.00 0.00 0.01 0.03 0.10 0.21 0.37 0.56 0.77 0.97 1.07 1.07 1.11 1.09 1.05 1.10 1.12 0.96 0.74 0.60 0.54 0.46 0.40 0.35 0.32 0.35 0.39 0.38 0.32 0.27 0.24 0.24 0.25 0.24 0.23 0.24 0.25", "r²SCAN, half a hole": "0.00 0.00 0.00 0.00 0.00 0.01 0.03 0.07 0.14 0.22 0.34 0.48 0.63 0.79 0.89 0.99 1.08 1.07 1.17 1.35 1.49 1.37 1.09 0.91 0.78 0.68 0.57 0.46 0.46 0.51 0.52 0.46 0.37 0.33 0.31 0.30 0.29 0.27 0.26 0.27 0.28", "LAK, whole hole": "0.00 0.00 0.00 0.00 0.00 0.00 0.01 0.04 0.11 0.23 0.39 0.57 0.77 0.96 1.05 1.06 1.08 1.04 1.03 1.08 1.06 0.89 0.69 0.56 0.50 0.44 0.39 0.35 0.31 0.34 0.38 0.37 0.31 0.26 0.24 0.24 0.24 0.23 0.23 0.24 0.25"}, "peaks_in_eV_(and_Mb)": {"r²SCAN, whole hole": "536.1 (1.12), 537.8 (1.13), 543.1 (0.39)", "r²SCAN, half a hole": "538.0 (1.49), 542.8 (0.52)", "LAK, whole hole": "535.9 (1.08), 537.7 (1.09), 543.2 (0.39)"}, "edge_eV": {"r²SCAN, whole hole": 532.63, "r²SCAN, half a hole": 532.62, "LAK, whole hole": 532.57}, "mean_energy_eV": {"r²SCAN, whole hole": 538.35, "r²SCAN, half a hole": 538.76, "LAK, whole hole": 538.3}}, "absorption_with_the_defect": {"cross-section_in_Mb_at_every_0.5_eV_from_528_eV": {"r²SCAN, whole hole": "0.00 0.00 0.00 0.02 0.06 0.13 0.24 0.37 0.46 0.52 0.58 0.66 0.78 0.76 0.63 0.55 0.60 0.77 0.93 0.90 0.77 0.67 0.63 0.66 0.65 0.52 0.45 0.44 0.42 0.41 0.38 0.36 0.35 0.32 0.29 0.28 0.28 0.30 0.33 0.36 0.38", "r²SCAN, half a hole": "0.00 0.00 0.02 0.05 0.10 0.16 0.26 0.37 0.49 0.59 0.60 0.65 0.77 0.78 0.65 0.57 0.64 0.82 1.00 1.04 1.01 0.89 0.81 0.85 0.77 0.67 0.62 0.58 0.55 0.51 0.47 0.46 0.43 0.38 0.34 0.32 0.32 0.34 0.37 0.40 0.42", "LAK, whole hole": "0.00 0.00 0.01 0.03 0.08 0.16 0.27 0.38 0.45 0.51 0.59 0.70 0.78 0.70 0.57 0.53 0.62 0.82 0.93 0.84 0.71 0.63 0.60 0.64 0.61 0.48 0.43 0.42 0.41 0.40 0.36 0.35 0.34 0.31 0.29 0.27 0.27 0.29 0.32 0.35 0.37"}, "peaks_in_eV_(and_Mb)": {"r²SCAN, whole hole": "534.2 (0.80), 537.1 (0.94), 539.7 (0.67)", "r²SCAN, half a hole": "534.2 (0.80), 537.4 (1.04), 539.5 (0.85)", "LAK, whole hole": "534.0 (0.78), 537.0 (0.93), 539.7 (0.65)"}, "edge_eV": {"r²SCAN, whole hole": 531.02, "r²SCAN, half a hole": 530.97, "LAK, whole hole": 530.91}, "mean_energy_eV": {"r²SCAN, whole hole": 538.34, "r²SCAN, half a hole": 538.55, "LAK, whole hole": 538.26}}, "change_from_the_perfect_film_eV": {"edge": {"r²SCAN, whole hole": -1.61, "r²SCAN, half a hole": -1.65, "LAK, whole hole": -1.66}, "mean energy": {"r²SCAN, whole hole": 0.0, "r²SCAN, half a hole": -0.2, "LAK, whole hole": -0.04}}, "run_times": ["r²SCAN ground state, with core levels and field gradients, in VASP, 2 runs (167 to 168 atoms): 496 to 521 s each on 16 vCPUs (AMD EPYC, Intel Xeon).", "r²SCAN single point with a core hole, and its absorption at that density, in VASP, 2 runs (167 to 168 atoms): 1,501 to 2,572 s each on 16 vCPUs (AMD EPYC, Intel Xeon).", "r²SCAN single point with half a core hole, and its absorption at that density, in VASP, 2 runs (167 to 168 atoms): 1,421 to 3,257 s each on 16 vCPUs (AMD EPYC, Intel Xeon).", "LAK single point with a core hole, and its absorption at that density, in VASP, 2 runs (167 to 168 atoms): 1,678 to 2,753 s each on 16 vCPUs (AMD EPYC).", "LAK ground state, with core levels and field gradients, in VASP, 2 runs (167 to 168 atoms): 703 to 709 s each on 16 vCPUs (Intel Xeon)."]}